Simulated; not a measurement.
{"material": "amorphous SiO₂/largely crystalline HfO₂ with an oxide layer of 50% P and 50% W", "family": "dipole layers between amorphous silica and largely crystalline hafnia", "design": {"dopant": "W", "codopant": "P", "share": 50}, "added_cations_1e14_per_cm2": {"P": 3.63, "W": 3.63}, "method": "Learned potentials made this structure. NEP89 quenched the two films, and PET-MAD relaxed them, and then, with every mass set to 25 u, melted the middle of the stack at 5000 K, held it at 3200 K for 4.5 ps, cooled it to 1400 K in 9 ps and then to 100 K, and relaxed it. r²SCAN at 500 eV (PAW, Γ point, dipole correction) then relaxed it for up to 12 steps, towards 0.12 eV/Å. Atoms tagged 0 stayed where the potentials put them, and those tagged 2 moved as one body. The undoped stacks' and crystalline oxides' values were calculated beforehand in the DFT code, with the same PAW files. A threshold shift is the vacuum step of a blank, which is the same stack with a layer of HfO₂, less this stack's. In trials with P alone, no chain of bonds joined the silica to the hafnia in 3 of 16 cells. The shift of such a cell is that of two separate faces with the oxide between them, and not of a bonded gate stack.", "check_against_measurements": "This method missed its check: for six elements, differences between mean shifts were 0.32 V off, where 0.25 was allowed and predicting no change gives 0.44. That supports a large change's direction, and not its size. The other quantities are unchecked. No measured shift was compared for P. No measured shift was compared for W.", "limits": "There is no silicon channel, gate metal or fixed charge, and the layer was put at the interface by hand. The potentials have no explicit long-range electrostatics. PET-MAD's energies favour large dipoles more than r²SCAN's do, so it probably exaggerates differences between layers. The slab's free faces can set its gap. The melt's height is fixed by an assumed volume for each oxide, which the added thickness mostly repeats.", "note": "This is one small glass. Its step scatters from glass to glass by 0.6 to 1.2 V, depending on the layer, so only the mean of many is a prediction. A state's shares are as the DFT code divides it among the atoms, and another division would give other shares.", "zero_of_the_shifts": "The blank only adds HfO₂ to HfO₂, which should shift nothing, yet its vacuum step lies 0.26 ± 0.05 V from that of the stack with no layer, for an unknown cause. So the zero of these shifts is unsure by about that much, and those from the blank were mostly more negative than the measured ones.", "threshold_shift_of_all_cells_V": {"mean": -0.335, "standard_error": 0.097, "cells": 124, "mean_from_the_stack_with_no_layer": -0.058}, "r2SCAN": {"vacuum_step_hafnia_less_silica_eV": -0.949, "slab_gap_eV": 2.621, "highest_filled_state_shares": {"O": 0.95, "Si": 0.0, "Hf": 0.05, "W": 0.0, "P": 0.0}, "lowest_empty_state_shares": {"O": 0.4, "Si": 0.0, "Hf": 0.04, "W": 0.55, "P": 0.0}, "threshold_shift_V": -0.673, "largest_force_left_eV_per_angstrom": 0.1, "dopants": {"P": {"effective_coordination_number": 3.89, "oxygen_bond_angstrom": 1.54, "share_of_its_oxygens_on_Si": 0.07, "share_of_its_oxygens_on_Hf": 0.53}, "W": {"effective_coordination_number": 4.35, "oxygen_bond_angstrom": 1.823, "share_of_its_oxygens_on_Si": 0.0, "share_of_its_oxygens_on_Hf": 0.68}}, "Si_O_Si_bridges": 47, "oxygens_on_one_Si": 2, "O_O_bonds": 0}, "structure_from_the_learned_potentials": {"cell_angstrom": [10.5, 10.5, 30.0], "elements": "O Si O Si O O O Si Si Si Si O O O O O O O Si O O O O O O O O Si Si O O O Si Si Si Si O O O O O Si O Si Si O O Si O O O Si Si Si O O Si O O O O O O O O O O Si Si O O Si O O O O Hf O Hf O Hf O O O O O O O Hf O O O O Hf O Hf Hf Hf Hf Hf O O O O O O O O Hf Hf O O O O O O O O Hf Hf O O Hf O Hf O O Hf O Hf O Hf O O Hf O Hf O Hf Hf O Hf O O W O P O O O O O P O O W O O O W O O O O O O O W P P O O O O", "tags": "111000110111011110001100110111010010110011110001111000000001000001000001122112111111121221121221221122221211112111222112122222222112112122121122111111111111111111111111111111", "positions_angstrom": [[9.196, 3.868, 11.332], [3.352, 2.158, 11.78], [6.328, 2.303, 9.751], [8.991, 2.382, 6.142], [5.299, 9.043, 7.041], [9.316, 6.219, 5.056], [2.306, 1.066, 12.425], [9.027, 2.227, 11.246], [4.609, 7.704, 7.624], [2.304, 4.908, 11.177], [6.199, 2.507, 11.384], [1.652, 0.047, 10.118], [9.418, 9.768, 7.404], [10.328, 1.406, 11.77], [7.136, 5.228, 9.439], [3.016, 6.376, 11.171], [4.477, 5.025, 9.322], [3.86, 3.095, 7.93], [1.38, 1.75, 6.501], [6.755, 5.609, 5.049], [3.014, 3.736, 12.058], [4.336, 7.844, 9.234], [10.026, 8.776, 5.055], [5.055, 3.831, 5.79], [5.938, 4.095, 11.474], [8.769, 1.549, 9.771], [8.08, 2.36, 7.496], [4.261, 7.341, 10.778], [9.902, 5.344, 11.085], [8.49, 8.54, 15.231], [10.437, 7.407, 7.254], [7.6, 1.98, 12.04], [5.292, 5.45, 5.722], [2.692, 6.386, 6.073], [2.656, 0.915, 9.19], [8.342, 5.941, 8.682], [5.642, 6.577, 11.038], [9.711, 5.578, 9.484], [0.071, 2.704, 6.414], [8.96, 0.892, 5.438], [2.035, 4.425, 9.631], [1.062, 0.321, 11.619], [0.84, 5.122, 11.765], [9.797, 8.462, 11.386], [9.948, 10.167, 5.905], [8.339, 5.241, 7.241], [8.464, 3.611, 5.223], [7.461, 1.607, 8.797], [8.503, 9.196, 12.035], [0.55, 9.328, 12.073], [5.949, 3.896, 15.134], [4.161, 2.634, 6.407], [5.199, 0.071, 7.556], [8.218, 5.172, 5.622], [0.951, 0.298, 5.903], [2.693, 2.35, 5.736], [10.4, 7.28, 5.623], [2.547, 5.174, 7.166], [3.906, 0.121, 8.534], [10.094, 8.663, 9.775], [8.208, 7.57, 8.523], [5.4, 6.366, 7.089], [3.919, 6.022, 5.039], [6.625, 0.3, 8.264], [1.715, 1.569, 8.065], [3.238, 2.035, 10.178], [4.995, 1.237, 6.43], [9.597, 8.398, 8.254], [3.162, 4.442, 8.494], [3.12, 7.67, 6.967], [1.366, 6.71, 5.221], [5.792, 5.164, 10.288], [3.962, 5.148, 16.178], [1.808, 9.673, 24.957], [1.809, 6.175, 24.961], [9.84, 3.863, 16.323], [6.755, 2.698, 19.476], [1.806, 2.673, 24.957], [6.305, 9.369, 19.243], [0.006, 6.258, 21.27], [4.192, 1.082, 20.754], [2.879, 6.029, 21.168], [2.117, 0.346, 20.534], [5.436, 6.177, 21.288], [3.151, 7.306, 17.035], [4.213, 4.426, 22.948], [1.648, 1.554, 16.781], [9.462, 4.431, 22.946], [2.959, 7.924, 24.533], [4.869, 9.628, 21.003], [7.63, 9.128, 20.624], [9.466, 7.923, 22.948], [5.239, 7.626, 19.253], [2.955, 0.924, 24.53], [6.734, 0.926, 23.144], [9.002, 8.459, 17.105], [0.373, 9.673, 23.428], [5.624, 6.175, 23.432], [4.0, 7.607, 20.917], [9.145, 7.84, 20.883], [9.459, 0.93, 22.945], [1.488, 4.426, 23.143], [9.499, 9.677, 24.896], [9.497, 2.678, 24.897], [5.73, 4.356, 19.557], [9.501, 6.175, 24.903], [7.601, 10.107, 17.626], [0.16, 9.378, 21.276], [3.85, 1.288, 17.119], [9.542, 4.517, 20.753], [6.738, 4.427, 23.142], [1.637, 5.318, 17.002], [0.235, 2.856, 21.31], [3.415, 10.369, 15.645], [4.209, 0.925, 22.947], [7.06, 6.175, 24.96], [4.25, 9.676, 24.905], [0.288, 0.924, 18.832], [6.649, 6.119, 19.166], [8.205, 0.926, 24.529], [2.34, 8.261, 19.805], [4.25, 6.173, 24.901], [8.209, 7.924, 24.532], [1.493, 7.925, 23.141], [2.955, 4.423, 24.531], [7.057, 2.677, 24.958], [6.74, 7.924, 23.143], [5.62, 2.676, 23.431], [7.059, 9.674, 24.958], [1.427, 2.43, 19.843], [8.025, 6.162, 20.678], [5.621, 9.674, 23.432], [7.742, 2.411, 17.561], [5.762, 1.016, 16.241], [0.37, 2.676, 23.428], [8.198, 3.044, 20.609], [8.207, 4.426, 24.531], [1.484, 0.924, 23.141], [4.093, 4.534, 20.858], [0.372, 6.176, 23.432], [5.447, 2.596, 21.268], [7.549, 9.359, 13.732], [4.215, 7.931, 22.95], [4.247, 2.675, 24.9], [4.08, 8.812, 16.3], [4.817, 3.121, 17.269], [0.709, 0.505, 17.352], [9.952, 0.074, 16.618], [9.551, 6.855, 11.689], [4.264, 8.567, 11.886], [4.359, 9.85, 17.877], [5.548, 10.03, 13.528], [4.956, 8.629, 13.302], [8.753, 4.984, 18.645], [1.532, 9.726, 17.728], [10.221, 4.993, 17.518], [7.991, 0.722, 14.771], [0.54, 4.091, 19.076], [4.911, 1.83, 12.102], [7.483, 1.008, 16.463], [5.848, 0.898, 19.383], [3.281, 1.724, 18.939], [7.579, 7.724, 18.266], [5.76, 8.574, 16.107], [9.906, 6.681, 16.886], [3.888, 8.223, 14.346], [10.068, 8.575, 19.047], [1.133, 9.514, 19.728], [3.064, 5.745, 17.319], [5.384, 4.32, 16.414], [6.205, 5.302, 17.267], [3.478, 5.362, 18.698], [2.921, 2.894, 21.057], [6.226, 7.772, 13.394]]}, "structure_after_r2SCAN": {"cell_angstrom": [10.5, 10.5, 30.0], "elements": "O Si O Si O O O Si Si Si Si O O O O O O O Si O O O O O O O O Si Si O O O Si Si Si Si O O O O O Si O Si Si O O Si O O O Si Si Si O O Si O O O O O O O O O O Si Si O O Si O O O O Hf O Hf O Hf O O O O O O O Hf O O O O Hf O Hf Hf Hf Hf Hf O O O O O O O O Hf Hf O O O O O O O O Hf Hf O O Hf O Hf O O Hf O Hf O Hf O O Hf O Hf O Hf Hf O Hf O O W O P O O O O O P O O W O O O W O O O O O O O W P P O O O O", "tags": "111000110111011110001100110111010010110011110001111000000001000001000001122112111111121221121221221122221211112111222112122222222112112122121122111111111111111111111111111111", "positions_angstrom": [[9.179, 3.875, 11.317], [3.341, 2.163, 11.773], [6.326, 2.32, 9.737], [8.991, 2.382, 6.142], [5.299, 9.043, 7.041], [9.316, 6.219, 5.056], [2.297, 1.072, 12.421], [9.02, 2.238, 11.232], [4.609, 7.704, 7.624], [2.285, 4.906, 11.172], [6.19, 2.527, 11.368], [1.651, 0.043, 10.122], [9.418, 9.768, 7.404], [10.322, 1.42, 11.756], [7.131, 5.243, 9.441], [2.998, 6.372, 11.161], [4.473, 5.029, 9.319], [3.86, 3.095, 7.93], [1.38, 1.75, 6.501], [6.755, 5.609, 5.049], [2.994, 3.737, 12.054], [4.318, 7.84, 9.217], [10.026, 8.776, 5.055], [5.055, 3.831, 5.79], [5.94, 4.114, 11.471], [8.761, 1.542, 9.767], [8.08, 2.36, 7.496], [4.233, 7.339, 10.752], [9.885, 5.355, 11.086], [8.401, 8.579, 15.026], [10.437, 7.407, 7.254], [7.588, 1.985, 12.019], [5.292, 5.45, 5.722], [2.692, 6.386, 6.073], [2.652, 0.91, 9.189], [8.342, 5.941, 8.682], [5.619, 6.592, 11.026], [9.711, 5.582, 9.482], [0.071, 2.704, 6.414], [8.96, 0.892, 5.438], [2.03, 4.417, 9.627], [1.052, 0.328, 11.617], [0.823, 5.127, 11.759], [9.791, 8.474, 11.356], [9.948, 10.167, 5.905], [8.339, 5.241, 7.241], [8.464, 3.611, 5.223], [7.457, 1.609, 8.791], [8.463, 9.23, 11.902], [0.518, 9.345, 12.078], [5.818, 3.97, 14.913], [4.161, 2.634, 6.407], [5.199, 0.071, 7.556], [8.218, 5.172, 5.622], [0.951, 0.298, 5.903], [2.693, 2.35, 5.736], [10.4, 7.28, 5.623], [2.547, 5.174, 7.166], [3.906, 0.121, 8.534], [10.133, 8.648, 9.757], [8.208, 7.57, 8.523], [5.4, 6.366, 7.089], [3.919, 6.022, 5.039], [6.625, 0.3, 8.264], [1.715, 1.569, 8.065], [3.228, 2.036, 10.174], [4.995, 1.237, 6.43], [9.597, 8.398, 8.254], [3.162, 4.442, 8.494], [3.12, 7.67, 6.967], [1.366, 6.71, 5.221], [5.785, 5.177, 10.283], [3.856, 5.295, 15.933], [1.685, 9.785, 24.743], [1.686, 6.287, 24.747], [9.65, 4.014, 16.043], [6.63, 2.811, 19.295], [1.683, 2.784, 24.743], [6.198, 9.476, 19.023], [-0.108, 6.371, 21.047], [4.079, 1.189, 20.536], [2.773, 6.149, 20.938], [1.987, 0.474, 20.35], [5.329, 6.289, 21.077], [2.952, 7.388, 16.854], [4.09, 4.537, 22.733], [1.494, 1.662, 16.558], [9.339, 4.542, 22.732], [2.836, 8.035, 24.318], [4.754, 9.734, 20.789], [7.511, 9.232, 20.408], [9.343, 8.034, 22.734], [5.136, 7.726, 19.026], [2.832, 1.035, 24.316], [6.61, 1.037, 22.93], [8.92, 8.572, 16.9], [0.25, 9.785, 23.214], [5.5, 6.286, 23.218], [3.909, 7.719, 20.708], [9.022, 7.95, 20.672], [9.336, 1.041, 22.731], [1.365, 4.537, 22.929], [9.376, 9.789, 24.682], [9.374, 2.789, 24.683], [5.613, 4.471, 19.339], [9.378, 6.286, 24.689], [7.472, 10.24, 17.377], [0.026, 9.496, 21.08], [3.662, 1.398, 16.877], [9.436, 4.641, 20.522], [6.614, 4.538, 22.927], [1.52, 5.335, 16.729], [0.129, 2.975, 21.086], [3.259, 10.418, 15.469], [4.086, 1.036, 22.733], [6.937, 6.286, 24.746], [4.127, 9.788, 24.691], [0.146, 1.013, 18.607], [6.548, 6.222, 18.924], [8.081, 1.037, 24.315], [2.23, 8.385, 19.642], [4.127, 6.284, 24.686], [8.086, 8.036, 24.317], [1.37, 8.036, 22.927], [2.832, 4.534, 24.317], [6.934, 2.788, 24.744], [6.617, 8.035, 22.929], [5.496, 2.788, 23.217], [6.936, 9.785, 24.744], [1.298, 2.543, 19.62], [7.917, 6.271, 20.451], [5.498, 9.785, 23.218], [7.574, 2.537, 17.356], [5.559, 1.116, 15.979], [0.247, 2.787, 23.214], [8.085, 3.181, 20.398], [8.084, 4.537, 24.317], [1.361, 1.036, 22.926], [3.974, 4.651, 20.644], [0.249, 6.288, 23.217], [5.326, 2.708, 21.054], [7.476, 9.429, 13.576], [4.092, 8.042, 22.736], [4.124, 2.786, 24.686], [3.948, 8.887, 16.177], [4.622, 3.239, 17.02], [0.625, 0.571, 17.157], [9.932, 0.032, 16.406], [9.539, 6.872, 11.681], [4.204, 8.612, 11.791], [4.259, 9.979, 17.689], [5.456, 10.096, 13.422], [4.876, 8.692, 13.214], [8.635, 5.11, 18.406], [1.526, 9.865, 17.586], [10.095, 5.093, 17.269], [7.907, 0.796, 14.624], [0.408, 4.182, 18.826], [4.903, 1.855, 12.085], [7.269, 1.151, 16.253], [5.754, 1.0, 19.2], [3.159, 1.789, 18.712], [7.493, 7.842, 18.056], [5.625, 8.598, 15.992], [9.851, 6.808, 16.7], [3.791, 8.28, 14.222], [9.972, 8.696, 18.84], [1.021, 9.632, 19.549], [2.92, 5.82, 17.082], [5.243, 4.422, 16.18], [6.086, 5.379, 17.037], [3.335, 5.433, 18.46], [2.806, 3.012, 20.803], [6.15, 7.841, 13.301]]}, "run_times": ["melt and quench of 2 cells with the learned potential PET-MAD, 64 runs (174 atoms): 2,220 to 6,675 s each on 4 vCPUs (AMD EPYC, Intel Xeon).", "r²SCAN relaxation, 128 runs (174 atoms): 137 to 687 s each on 16 vCPUs (AMD EPYC, Intel Xeon).", "HSE06 single point, 4 runs (174 atoms): 412 to 804 s each on 16 vCPUs (AMD EPYC, Intel Xeon)."]}